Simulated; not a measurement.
{"formula": "BaTiO3", "space_group": "R3m", "property": "point defect", "of": {"defect": "Nb on Ti's site"}, "method": {"name": "DD-RSH-CAM supercell at one k-point, with the atoms relaxed from where r²SCAN left them after a search in PBEsol, and corrected for its size, with r²SCAN's changes of energy in a larger supercell of 130 atoms", "program": "Our DFT code for the hybrid's energies, with VASP 6.6.1 for the search and the defect's orbitals, our DFT code for the band gap and the permittivities, and pydefect 0.10.1 for the correction", "known_error": "Seventeen donors' levels were 0.19 eV from measured ones on average, but the six deeper than 0.1 eV were 0.4 off and the worst 1.7; those tests had no larger supercell and no relaxation in the hybrid. Those checks against measurement, and any on this hybrid's levels in the notes, took its energies from VASP, and weren't repeated with our DFT code's, which are used here."}, "notes": ["Charges from +1 to −1 were calculated, in a supercell of 60 atoms whose images lie 9.8 Å apart. There, at one mean-value k-point, away from Γ, VASP relaxed ten defect structures with PBEsol, and then, with r²SCAN, the best at each charge that the defect held. A relaxation stops, often at its first step in the second functional, once it is predicted to gain under 4 meV more in the first or 8 meV in the second, and that gain is counted. One that runs out of steps may have up to 50 meV left. The size correction (after Kumagai and Oba) uses a static permittivity of 24 to 46 by axis.", "Where Nb has a partly filled d or f shell, its levels are less sure, since its starting structures and spins are r²SCAN's, and a hybrid too can misplace such a shell.", "Only the nearest neighbours are listed, so longer bonds may be left out.", "The remaining notes are on the crystal's structure and ground state.", "The gap in r²SCAN is typically 20 to 30% too narrow, by our tests."], "caution": "Some of these results are doubtful; see the notes after them.", "values": {"host_band_gap_eV": 5.33, "stable_charges": [1, 0], "further_charges_may_be_stable": true, "transition_levels": [{"charges": "+1/0", "above_valence_band_eV": 3.82, "below_conduction_band_eV": 1.51}]}, "structure": {"cell": {"a": 5.68, "c": 6.994}, "sites": [["Ba", "3a", 0, 0, 0], ["Ti", "3a", 0, 0, 0.4865], ["O", "9b", 0.1635, 0.8365, 0.3496]], "relaxed_in": "r²SCAN", "starting_structure": "a measured one from the Crystallography Open Database"}, "ground_state": {"method": "r²SCAN", "program": "our DFT code", "energy_above_hull_meV_per_atom": 0, "magnetic_order": "none"}, "notes_on_the_results": {"notes": ["VASP then relaxed the perfect cell and two of the defect's structures in DD-RSH-CAM, on the same lattice. The perfect cell's atoms moved by up to 0.04 Å, which gained 0.33 eV, and the defect's structures were given the same moves beforehand. The valence-band top is the perfect cell's highest level, moved by r²SCAN's step from its k-point to the true top. The gap of 5.33 eV is DD-RSH-CAM's by our DFT code on r²SCAN's structure, plus the 0.37 eV by which relaxing widened it at the cell's k-point. DD-RSH-CAM's share of exact exchange falls from 100% at short range to 19% at long range, which is the inverse of the crystal's electronic permittivity, and is half way between at 0.3 Å. Where a band edge is made of d levels whose shell isn't full, DD-RSH-CAM's gap can be far too wide: by 1 to 3 eV in the monoxides from MnO to NiO (Liu et al., 2020, J. Phys.: Condens. Matter 32, 015502). In our tests it is 0.7 eV too wide in TiO₂, whose shell is empty, and in LiCoO₂, whose cobalt has no moment, it is 6.5 eV where HSE06 gives 4.2. Our DFT code then relaxed each of VASP's DD-RSH-CAM supercells further, with its own PAW files, starting from VASP's spins, and sought no other spin. The hybrid's structures, energies and forces, the potentials for its size corrections and the perfect cell's moves, gain and levels are all our DFT code's. VASP's runs give only the shapes and heights of the defect's orbitals, which decide whether a state counts, and the atoms' shares of the spin.", "With r²SCAN, VASP also relaxed the states that are stable or nearly so in a larger supercell, of 130 atoms whose images lie 12.7 Å apart, and corrected them likewise. That changed their energies by +0.01 eV at +1 and −0.09 eV at 0. DD-RSH-CAM wasn't run in that cell, and its energies at those charges are given the same changes. A still larger cell might move a level by up to as much again, either way.", "As the Fermi level rises through the gap, the defect's charge goes from +1 to 0. (+1/0) lies 3.82 eV above the valence-band top and 1.51 eV below the conduction-band bottom. No negative state was found to be stable in the gap (but no starting structure put a second electron into the first one's distortion).", "Counting from the valence-band top, the study from r²SCAN's energies, in HSE06's gap of 4.0 eV, has (+1/0) at 3.54 eV. That puts (+1/0) 0.42 eV below HSE06's conduction-band bottom. That study's energy at a charge of 0 isn't plain r²SCAN's, whose self-interaction tends to spread a carrier. The trapped electron's energy is taken from its orbital, as calculated in the same structure without that carrier. Not all of that study's levels are settled. That study's figures are by VASP.", "At a charge of +1, it has 6 O at 1.90 to 2.10 Å, where Ti had 6 O at 1.82 to 2.22 Å. At a charge of 0, with one unpaired electron and 94% of the atoms' spin on one Ti, it has 6 O at 1.92 to 2.10 Å, where Ti had 6 O at 1.82 to 2.22 Å.", "With self-interaction taken out, the study in r²SCAN traps an electron 0.42 eV from the conduction-band bottom, at a charge of 0. Methods can differ by half an eV or more on such a carrier, even on one structure.", "No figures are given for its capture of a hole at a charge of 0, since the larger supercell changed the energies of the two charges, but the atoms' relaxation between them was calculated only in the smaller one."]}, "run_times": {"this_property": ["Our DFT code, r²SCAN DFPT permittivity and Born charges with their ground state (5 atoms, 128 k-points, 128-point k-mesh for the density and further k-points of its own for the field's response): 5 s on 4 vCPUs (AMD EPYC).", "Our DFT code, RPA@r²SCAN dielectric matrix at one q-point with its ground state (5 atoms, 2×2×2 k-mesh, 585 empty bands, 150 eV screening cutoff): 3 s on 4 vCPUs (AMD EPYC).", "Our DFT code, DD-RSH-CAM single point (5 atoms, 128 k-points): 12 s on 16 vCPUs (AMD EPYC).", "Our DFT code, DD-RSH-CAM's screened stand-in single point with band energies (5 atoms, 128 k-points, bands at 2 k-points): 19 s on 16 vCPUs (AMD EPYC).", "Our DFT code, r²SCAN single point, 2 runs (5 atoms): 6 s (128 k-points) and 8 s (9×9×9 k-mesh) on 4 vCPUs (AMD EPYC).", "Our DFT code, HSE06 single point with band energies (5 atoms, 128 k-points, bands at 2 k-points): 14 s on 16 vCPUs (AMD EPYC).", "Our DFT code, r²SCAN single point with band energies (5 atoms, 250 k-points, bands at 4 k-points): 6 s on 4 vCPUs (AMD EPYC).", "Our DFT code, r²SCAN DFPT Γ-point phonons, permittivity and Born charges with their ground state (5 atoms, 128 k-points, 128-point k-mesh for the density and further k-points of its own for the field's response): 19 s on 4 vCPUs (AMD EPYC).", "pydefect, finite-size charge corrections, 20 runs: 2 to 3 s each on 4 vCPUs, summing to 45 s.", "Our DFT code, DD-RSH-CAM single point of a supercell, 2 runs (60 atoms, 1 k-point): 2.4 to 4.0 min each on 4 vCPUs (Intel Xeon).", "Our DFT code, DD-RSH-CAM further relaxation of a supercell's atoms, 3 runs (60 atoms, 1 k-point): from 8.0 min (4 steps) to 81 min (spin-polarised, 7 steps) on 4 vCPUs (Intel Xeon), summing to 1.7 h.", "Its runs, timed or not, include those on the perfect crystal, and the semilocal search for the defect's structures."]}}